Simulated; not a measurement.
{"formula": "CuPtCl5", "space_group": "C2/c", "property": "electric field gradients and quadrupole couplings", "method": {"name": "r²SCAN+U+rVV10 (U = 3 eV on Cu)", "program": "dft", "known_error": "In our tests on 74 crystals, none a known magnet or with a U, 83 quadrupole couplings lay typically 10% from the measured ones, but small ones can be far off, and in four salts with nearly degenerate d orbitals Fe's Mössbauer splittings were mostly 1.6 to 3 times too large."}, "notes": ["The gradients are for atoms at rest. Vzz is the tensor's principal value of largest size. A coupling is the size of eQVzz/h, for the isotope's tabulated quadrupole moment Q (Stone, IAEA, INDC(NDS)-0833, 2021). A site's number counts its element's sites in the structure's order.", "Spin–orbit coupling is left out, which can move the gradients at and beside Pt. In our tests it moved some heavy elements' by next to nothing, and Bi's in Bi₂Se₃ by over half.", "The remaining notes are on the crystal's structure and ground state.", "The ground state's two gaps alone don't show whether spin–orbit coupling has inverted the bands."], "caution": "Some of these results are doubtful; see the notes after them.", "values": {"sites": {"Cu": {"Vzz_1e21_V_per_m2": 0.58, "asymmetry": 0.89, "Vzz_axis": "at 39° to its shortest bond (to Cl)", "isotope": "63Cu", "quadrupole_coupling_size_MHz": 3.08, "highest_NQR_line_MHz": 1.73}, "Pt": {"Vzz_1e21_V_per_m2": null}, "Cl1": {"Vzz_1e21_V_per_m2": 30.2, "asymmetry": 0.8, "isotope": "35Cl", "quadrupole_coupling_size_MHz": 59.6, "highest_NQR_line_MHz": 32.8}, "Cl2": {"Vzz_1e21_V_per_m2": 26.9, "asymmetry": 0.42, "isotope": "35Cl", "quadrupole_coupling_size_MHz": 53.1, "highest_NQR_line_MHz": 27.3}, "Cl3": {"Vzz_1e21_V_per_m2": 26.8, "asymmetry": 0.35, "isotope": "35Cl", "quadrupole_coupling_size_MHz": 52.9, "highest_NQR_line_MHz": 27.0}}}, "structure": {"cell": {"a": 8.931, "b": 9.249, "c": 8.943, "beta": 118.66}, "sites": [["Cu", "4e", 0, 0.368, 0.25], ["Pt", "4a", 0, 0, 0], ["Cl", "4e", 0, 0.9113, 0.25], ["Cl", "8f", 0.0486, 0.2472, 0.485], ["Cl", "8f", 0.2071, 0.4544, 0.8474]], "relaxed_in": "r²SCAN+U+rVV10 (U = 3 eV on Cu)", "starting_structure": "a calculated one from the Alexandria database"}, "ground_state": {"method": "r²SCAN+U+rVV10", "program": "dft", "energy_above_hull_meV_per_atom": 66, "magnetic_order": "none"}, "notes_on_the_results": {"notes": ["In 10²¹ V/m², Vzz comes out as +15.9 (asymmetry 0.54) at Pt. That isn't given as a value, since it's what is left of large parts that cancel, on which our codes have disagreed.", "By Löwdin's projections, Cu's d orbitals hold 9.77 electrons, and dxy + dx²−y² − (dxz + dyz)/2 − dz² is +0.05, with z along the axis of Vzz. These counts move charge from anions to cations, so they compare only between sites with like neighbours, and to about 0.03 electron. A positive imbalance makes Vzz more positive, but uneven p orbitals, which aren't counted, often outweigh it.", "At Cl1, Cl2 and Cl3, a coarser mesh of k-points may change the gradient by up to a quarter, or by 0.04 × 10²¹ V/m² where it is small.", "Where the asymmetry is near 1, Vzz's sign and axis say little.", "The remaining notes are on the crystal's structure and ground state.", "The crystal comes out as a metal with its U, which suits insulators: a U favours moments, and an order of charges or orbitals that would open a gap can be missed."]}, "run_times": {"this_property": ["r²SCAN+U+rVV10 single point with electric field gradients, 2 runs (14 atoms): 40 s (288 k-points) and 65 s (600 k-points) on 16 vCPUs (Intel Xeon).", "r²SCAN+U+rVV10 single point (14 atoms, 288 k-points): 66 s on 16 vCPUs (Intel Xeon).", "Together these used 46 vCPU-minutes."]}}